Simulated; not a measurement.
{"formula": "NdZnPO", "space_group": "R-3m", "property": "effective masses", "method": {"name": "r²SCAN without spin–orbit coupling or phonons, as the bare bands' conductivity masses, averaged over each edge's carriers at 300 K", "program": "Our DFT code and BoltzTraP2 26.3.1", "known_error": "We have no test with 4f electrons in the core, and in our tests against HSE06 with spin–orbit coupling, r²SCAN's mean masses were 8% off for the electrons of 12 semiconductors and 13% off for the holes of nine, which were mostly too light."}, "notes": ["A carrier's mass is the harmonic mean over directions.", "The distance to the next band is the least at one k-point, among the states within 0.1 eV of the edge.", "Real 4f levels, which are left out, can lie within the gap, and then take the place of a band edge.", "Coordinates of k are in the reciprocal axes of the conventional cell.", "The remaining notes are on the crystal's structure and ground state.", "Nd is calculated as trivalent, with its 4f electrons held in the core, so their moment and levels are left out. Its PAW file is pslibrary's, regenerated with an added f projector that was set by agreement with VASP.", "The gap in r²SCAN is typically 20 to 30% too narrow, by our tests."], "caution": "Some of these results are doubtful; see the notes after them.", "values": {"electron_mass_mₑ": 0.83, "electron_masses_by_direction_mₑ": {"in the ab plane": 0.66, "along c": 1.7}, "electron_density_of_states_mass_mₑ": 2.7, "effective_density_of_conduction_states_at_300_K_per_cm3": 1.1e+20, "conduction_bottom_at": "near k = (0.31, 0.31, 0)", "distance_to_the_next_conduction_band_eV": 0.52, "hole_mass_mₑ": 0.5, "hole_masses_by_direction_mₑ": {"in the ab plane": 0.34, "along c": 4.2}, "hole_density_of_states_mass_mₑ": 1.3, "effective_density_of_valence_states_at_300_K_per_cm3": 3.7e+19, "valence_top_at": "zone-boundary point k = (0, 0, 1.5)", "distance_to_the_next_valence_band_eV": 0.0}, "structure": {"cell": {"a": 3.979, "c": 31.129}, "sites": [["Nd", "6c", 0, 0, 0.1186], ["Zn", "6c", 0, 0, 0.3039], ["P", "6c", 0, 0, 0.3853], ["O", "6c", 0, 0, 0.1949]], "relaxed_in": "r²SCAN", "starting_structure": "a calculated one from the Materials Project"}, "ground_state": {"method": "r²SCAN", "program": "our DFT code", "energy_above_hull_meV_per_atom": 0, "magnetic_order_without_4f_moments": "none"}, "notes_on_the_results": {"notes": ["Two bands meet at the valence top.", "HSE06 puts the conduction bottom at zone-boundary point k = (0, 0.5, 1), so the electrons' masses may differ from these.", "The remaining notes are on the crystal's structure and ground state.", "Learned potentials relaxed some other structures of this formula and put them higher, and DFT didn't calculate them, so one may still be lower."]}, "run_times": {"this_property": ["Our DFT code, r²SCAN single point with band energies, 3 runs (8 atoms, 100 k-points): from 5 s (bands at 2 k-points) to 18 s (bands at 198 k-points) on 4 vCPUs (AMD EPYC), summing to 33 s.", "Our DFT code, r²SCAN single point with band energies, 4 runs (8 atoms, 100 k-points): from 5 s (bands at 251 k-points) to 11 s (bands at 320 k-points) on 16 vCPUs (AMD EPYC), summing to 33 s.", "BoltzTraP2, band interpolation and Boltzmann transport (8 atoms, 4 bands, 704 irreducible k-points): 36 s on 4 vCPUs (Intel Xeon).", "Together these used 13 vCPU-minutes."]}}